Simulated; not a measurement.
{"formula": "Bi2MgO5", "space_group": "Cmcm", "property": "optical response and colour of a metal", "method": {"name": "r²SCAN", "program": "dft", "known_error": "In our tests on 21 metals, its reflectance near 633 nm missed the measured one by 4 percentage points in the median, but by 19 to 28 in copper, TiN and AuAl₂, and in an earlier test by 38 in VN."}, "notes": ["The spectrum is that of independent particles, without local fields or spin–orbit coupling. The free electrons' damping isn't calculated, but taken as 0.1 eV. The transitions between bands are smeared by 0.1 eV, and their lifetimes, which would smooth peaks and dips, are left out.", "A reflectance is a flat surface's at normal incidence, and the colour is that of its mirror reflection in daylight. They and ε are means over polarisations. The film is free-standing and has that mean ε, and the sunlight is AM1.5G. The sphere is far smaller than the wavelength, and a value for a range is a mean over photon energy. The dip is the lowest clear local minimum from 390 to 750 nm, and its place is only rough.", "The lowest plasmon is taken as the first energy at which ε₁ rises through zero with an ε₂ under 2, or under 5 if that zero is sharp. The strongest peak of energy loss can lie far higher."], "caution": "The crystal's structure or ground state is in some doubt; see the notes after the results.", "values": {"unscreened_plasma_energy_of_free_electrons_eV": 2.95, "least_unscreened_plasma_energy_over_polarisations_eV": 0.77, "polarisation_of_plasmon_and_onset": "along a", "lowest_plasmon_eV": 1.95, "interband_onset_eV": null, "width_of_clear_window_above_plasmon_eV": 0.37, "reflectance_percent": {"450 nm": 15, "550 nm": 13, "633 nm": 15, "650 nm": 25}, "permittivity_at_633_nm": {"ε1": 2.9, "ε2": 0.13}, "dip_in_reflectance": {"wavelength_nm": 600, "reflectance_percent": 9}, "interband_ε2": {"0.5 eV": 7.2, "0.75 eV": 1.9, "1 eV": 0.62, "1.25 eV": 0.32, "1.5 eV": 0.14, "2 eV": 0.02, "3 eV": 1.9, "5 eV": 2.2}, "colour_CIELAB": {"L*": 43, "a*": -2, "b*": -6, "C*": 6}, "sunlight_absorbed_by_an_opaque_piece_percent": 68, "daylight_through_a_10_nm_film_percent": 89, "width_of_hyperbolic_range_eV": 1.0, "absorption_of_a_small_sphere_in_water_um2_per_um3": {"400 to 700 nm": 6.7, "700 to 1350 nm": 20}, "mean_interband_ε2_from_800_to_2500_nm": 1.5}, "structure": {"cell": {"a": 4.254, "b": 10.679, "c": 10.881}, "sites": [["Bi", "8f", 0, 0.1384, 0.0722], ["Mg", "4c", 0, 0.8128, 0.25], ["O", "4c", 0, 0.2434, 0.25], ["O", "8f", 0, 0.0559, 0.6143], ["O", "8f", 0, 0.3127, 0.5823]], "relaxed_in": "r²SCAN", "starting_structure": "a calculated one from the Alexandria database"}, "ground_state": {"method": "r²SCAN", "program": "dft", "energy_above_hull_meV_per_atom": 135, "magnetic_order": "none"}, "notes_on_the_results": {"notes": ["The free electrons' plasma energy is 2.95 eV (4.5 along a, 0.8 along b and 2.3 along c). The plasmon is given for light polarised along a, where the crystal conducts best. With the transitions between bands, the lowest plasmon lies at 1.95 eV, where that polarisation's ε₁ rises through zero and ε₂, with the free electrons' part, is 0.27. By axis, the lowest plasmons are: 1.95 eV along a, 0.86 eV (a zero at 0.13 eV is too damped) along b and 1.19 eV along c.", "Up to 8 eV, the mean ε₂ of the transitions between bands has local peaks of 3.1 at 4.2 eV and 5.0 at 6.2 eV. For light polarised along a, the ε₂ of the transitions between bands is already over 1 at 0.3 eV, the lowest energy that is looked at, so no onset is given. But it falls under 1 higher up. Counting only energies below 5 eV, it stays there longest from 0.83 eV, and that stretch ends at 2.32 eV. It stays under 1 from the plasmon up to 2.32 eV, which is a clear window of 0.37 eV.", "At 633 nm, depending on the polarisation, it reflects 20% along a, 14% along b and 11% along c, a contrast of 9 points.", "Between 0.5 and 5 eV, a small sphere of it in water absorbs with its most prominent peak at 1.57 eV, where its cross-section for each volume is 106 μm² per μm³ and ε is −3.5 + 0.53i for the polarisation that absorbs most. The sphere's plasmon needs ε₁ near −3.5 and a small ε₂.", "From 0.91 eV to 1.91 eV the crystal is hyperbolic: ε₁ is negative for one polarisation and positive for another, and in both larger in size than ε₂. The loss matters least at 1.31 eV, where ε is −7.4 + 0.96i along a, 3.4 + 0.09i along b and 0.80 + 0.97i along c. Its lower end is set by the positive ε₁, and just beyond it ε is 0.64 + 0.80i along b. Its upper end is set by the negative ε₁, and just beyond it ε is −0.22 + 0.28i along a.", "The remaining notes are on the crystal's structure and ground state.", "Another structure of this formula, one from the Materials Project in space group Pbca, lies 101 meV per atom below the crystal.", "By the formula's charges, its Bi has a partly filled s shell, so in the real crystal those ions may split into two valences and open a gap. In our tests BaBiO₃, SrBiO₃ and BiO₂ were metals with one Bi site, but had gaps in lower forms with two."]}, "run_times": {"this_property": ["r²SCAN single point with independent-particle optics (16 atoms, 240 k-points, 75 empty bands): 58 min on 4 vCPUs (AMD EPYC)."]}}